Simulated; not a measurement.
{"material": "amorphous SiO₂/largely crystalline HfO₂ with an oxide layer of 75% Mg and 25% Li", "family": "dipole layers between amorphous silica and largely crystalline hafnia", "design": {"dopant": "Mg", "codopant": "Li", "share": 25}, "added_cations_1e14_per_cm2": {"Li": 1.81, "Mg": 5.44}, "method": "Learned potentials made this structure. NEP89 quenched the two films, and PET-MAD relaxed them, and then, with every mass set to 25 u, melted the middle of the stack at 5000 K, held it at 3200 K for 4.5 ps, cooled it to 1400 K in 9 ps and then to 100 K, and relaxed it. r²SCAN at 500 eV (PAW, Γ point, dipole correction) then relaxed it for up to 12 steps, towards 0.12 eV/Å. Atoms tagged 0 stayed where the potentials put them, and those tagged 2 moved as one body. The undoped stacks' and crystalline oxides' values were calculated beforehand in the DFT code, with the same PAW files. A threshold shift is the vacuum step of a blank, which is the same stack with a layer of HfO₂, less this stack's.", "check_against_measurements": "This method missed its check: for six elements, differences between mean shifts were 0.32 V off, where 0.25 was allowed and predicting no change gives 0.44. That supports a large change's direction, and not its size. The other quantities are unchecked. No measured shift was compared for Li.", "limits": "There is no silicon channel, gate metal or fixed charge, and the layer was put at the interface by hand. The potentials have no explicit long-range electrostatics. PET-MAD's energies favour large dipoles more than r²SCAN's do, so it probably exaggerates differences between layers. The slab's free faces can set its gap. The melt's height is fixed by an assumed volume for each oxide, which the added thickness mostly repeats.", "note": "This is one small glass. Its step scatters from glass to glass by 0.6 to 1.2 V, depending on the layer, so only the mean of many is a prediction. A state's shares are as the DFT code divides it among the atoms, and another division would give other shares.", "zero_of_the_shifts": "The blank only adds HfO₂ to HfO₂, which should shift nothing, yet its vacuum step lies 0.26 ± 0.05 V from that of the stack with no layer, for an unknown cause. So the zero of these shifts is unsure by about that much, and those from the blank were mostly more negative than the measured ones.", "threshold_shift_of_all_cells_V": {"mean": -0.521, "standard_error": 0.086, "cells": 126, "mean_from_the_stack_with_no_layer": -0.262}, "r2SCAN": {"vacuum_step_hafnia_less_silica_eV": -1.109, "slab_gap_eV": 4.003, "highest_filled_state_shares": {"O": 0.95, "Si": 0.03, "Hf": 0.0, "Mg": 0.01, "Li": 0.0}, "lowest_empty_state_shares": {"O": 0.4, "Si": 0.0, "Hf": 0.6, "Mg": 0.0, "Li": 0.0}, "threshold_shift_V": -0.306, "largest_force_left_eV_per_angstrom": 0.095, "dopants": {"Li": {"effective_coordination_number": 2.59, "oxygen_bond_angstrom": 1.946, "share_of_its_oxygens_on_Si": 0.4, "share_of_its_oxygens_on_Hf": 0.6}, "Mg": {"effective_coordination_number": 4.01, "oxygen_bond_angstrom": 1.981, "share_of_its_oxygens_on_Si": 0.55, "share_of_its_oxygens_on_Hf": 0.64}}, "Si_O_Si_bridges": 42, "oxygens_on_one_Si": 12, "O_O_bonds": 0}, "structure_from_the_learned_potentials": {"cell_angstrom": [10.5, 10.5, 28.0], "elements": "O O O O O Si Si O Si Si Si O Si Si O O O Si O Si Si O O Si Si Si O O O O O Si O O O O O O O O Si O O O Si O O O O O O O O Si O O O Si Si O Si Si Si O Si O Si O O O O O Hf O O O Hf O Hf O O O O O O O Hf O O O Hf Hf O O O O Hf O O O O O O Hf Hf O Hf O Hf O O Hf O O Hf Hf O O Hf O Hf O Hf O Hf O Hf O O Hf O Hf O O Hf O O O O O O O Hf Hf Mg O O Mg O Mg Li O Mg O O O Li Mg Mg", "tags": "101011000000111100101101001100010011001110100001010111001011010010110110211222221212112212212221212111111112222111222112211211122212121221211211111111111111111", "positions_angstrom": [[3.291, 7.919, 11.057], [6.463, 9.793, 5.343], [8.706, 7.789, 10.842], [7.145, 3.904, 5.724], [2.244, 9.917, 16.001], [9.342, 0.738, 9.082], [5.062, 9.721, 6.181], [4.737, 3.018, 6.267], [2.286, 0.317, 6.26], [1.471, 7.931, 7.529], [6.609, 5.971, 8.616], [3.157, 4.156, 7.997], [9.982, 4.153, 14.45], [8.671, 4.336, 11.922], [1.348, 8.014, 9.132], [1.061, 2.112, 13.183], [5.326, 6.929, 8.241], [5.747, 4.28, 6.458], [1.047, 4.198, 14.912], [3.699, 2.698, 7.456], [1.988, 7.314, 10.464], [3.374, 3.611, 13.812], [3.79, 0.089, 5.624], [1.958, 2.996, 14.153], [8.681, 3.822, 6.292], [6.807, 9.943, 8.61], [9.926, 9.862, 9.705], [4.887, 2.112, 11.512], [4.597, 8.189, 6.071], [6.177, 4.528, 8.009], [0.676, 4.201, 8.636], [3.808, 1.995, 10.215], [8.748, 3.639, 7.911], [8.982, 10.395, 5.404], [9.994, 4.414, 12.829], [6.728, 6.067, 10.199], [1.889, 9.407, 6.972], [8.011, 6.479, 7.895], [9.823, 2.106, 9.819], [7.694, 0.772, 9.124], [2.162, 4.356, 9.28], [4.516, 2.015, 8.676], [10.365, 9.861, 14.703], [9.978, 0.842, 7.62], [9.97, 1.032, 6.004], [5.452, 10.163, 7.72], [8.366, 7.775, 5.581], [2.64, 3.119, 10.24], [2.732, 6.909, 7.277], [6.6, 0.32, 17.7], [0.962, 0.732, 5.396], [1.21, 8.103, 17.949], [3.224, 0.598, 10.928], [3.034, 0.671, 15.392], [9.45, 2.54, 5.645], [2.49, 1.681, 7.134], [5.317, 10.14, 12.332], [7.912, 9.303, 5.922], [4.166, 0.754, 12.31], [6.419, 9.118, 9.877], [9.066, 6.73, 6.636], [7.428, 6.949, 11.36], [4.341, 6.862, 6.932], [4.889, 5.607, 6.027], [9.96, 8.817, 10.931], [9.337, 5.275, 5.954], [9.751, 3.615, 9.179], [0.662, 7.718, 11.458], [0.046, 7.358, 6.966], [2.173, 5.72, 10.126], [9.117, 4.513, 10.368], [7.828, 9.237, 7.556], [9.751, 9.396, 21.117], [2.009, 5.648, 17.786], [4.29, 0.765, 16.453], [0.363, 0.646, 20.838], [7.082, 7.646, 22.208], [5.931, 2.396, 22.647], [4.491, 2.394, 21.128], [3.123, 9.388, 22.59], [9.115, 9.389, 18.975], [0.678, 5.897, 22.653], [1.915, 2.583, 18.212], [5.931, 5.9, 22.647], [6.05, 2.661, 15.28], [9.604, 2.366, 19.075], [7.083, 4.147, 22.213], [3.121, 5.891, 22.601], [4.098, 9.278, 18.856], [0.364, 4.144, 20.841], [9.748, 2.396, 21.12], [2.995, 7.523, 18.512], [3.086, 0.645, 20.642], [5.611, 4.144, 20.832], [3.122, 2.387, 22.606], [4.144, 7.558, 16.851], [9.749, 5.896, 21.116], [4.5, 2.455, 18.95], [0.679, 2.394, 22.657], [10.108, 4.203, 17.169], [7.904, 0.536, 13.52], [6.01, 5.722, 15.26], [7.908, 5.749, 12.39], [5.631, 2.23, 17.18], [0.266, 6.136, 16.814], [7.71, 3.121, 12.276], [10.302, 8.2, 13.733], [5.612, 7.642, 20.822], [4.494, 5.892, 21.127], [3.088, 7.632, 20.642], [8.37, 2.4, 22.585], [8.303, 7.545, 18.509], [6.536, 7.956, 17.688], [4.336, 5.918, 18.991], [1.831, 7.642, 22.227], [1.829, 4.141, 22.233], [8.339, 4.146, 20.628], [9.313, 2.718, 14.782], [5.545, 6.069, 17.157], [8.338, 0.65, 20.628], [7.08, 0.647, 22.211], [9.677, 6.016, 18.941], [5.232, 9.386, 17.078], [8.37, 9.397, 22.578], [3.113, 4.021, 18.497], [4.552, 4.154, 16.947], [8.481, 0.776, 18.46], [3.086, 4.134, 20.649], [0.68, 9.394, 22.654], [4.496, 9.393, 21.119], [10.014, 0.601, 17.127], [1.831, 0.642, 22.229], [0.83, 7.43, 15.261], [0.367, 7.647, 20.833], [8.672, 4.148, 18.51], [5.931, 9.396, 22.641], [8.371, 5.9, 22.58], [9.388, 7.733, 16.862], [8.341, 7.644, 20.626], [7.434, 2.681, 17.882], [7.272, 5.587, 18.095], [5.609, 0.646, 20.826], [0.384, 9.337, 16.585], [6.858, 9.405, 13.57], [7.648, 6.238, 14.398], [9.316, 5.494, 15.101], [5.852, 9.278, 15.181], [5.004, 8.631, 11.018], [6.376, 7.789, 12.227], [7.517, 2.316, 14.118], [2.975, 1.068, 18.81], [8.372, 8.005, 13.967], [0.484, 2.407, 16.941], [3.515, 0.68, 13.801], [2.096, 1.997, 15.543], [9.974, 9.703, 12.263], [6.842, 1.906, 11.173], [9.984, 0.951, 13.504], [4.846, 4.143, 14.866]]}, "structure_after_r2SCAN": {"cell_angstrom": [10.5, 10.5, 28.0], "elements": "O O O O O Si Si O Si Si Si O Si Si O O O Si O Si Si O O Si Si Si O O O O O Si O O O O O O O O Si O O O Si O O O O O O O O Si O O O Si Si O Si Si Si O Si O Si O O O O O Hf O O O Hf O Hf O O O O O O O Hf O O O Hf Hf O O O O Hf O O O O O O Hf Hf O Hf O Hf O O Hf O O Hf Hf O O Hf O Hf O Hf O Hf O Hf O O Hf O Hf O O Hf O O O O O O O Hf Hf Mg O O Mg O Mg Li O Mg O O O Li Mg Mg", "tags": "101011000000111100101101001100010011001110100001010111001011010010110110211222221212112212212221212111111112222111222112211211122212121221211211111111111111111", "positions_angstrom": [[3.381, 7.917, 10.994], [6.463, 9.793, 5.343], [8.802, 7.89, 10.803], [7.145, 3.904, 5.724], [2.606, 10.16, 16.012], [9.355, 0.751, 9.089], [5.062, 9.721, 6.181], [4.737, 3.018, 6.267], [2.286, 0.317, 6.26], [1.471, 7.931, 7.529], [6.609, 5.971, 8.616], [3.157, 4.156, 7.997], [10.373, 4.318, 14.241], [8.83, 4.434, 11.843], [1.368, 8.011, 9.142], [1.475, 2.153, 13.118], [5.326, 6.929, 8.241], [5.747, 4.28, 6.458], [1.456, 4.38, 14.616], [3.699, 2.698, 7.456], [2.065, 7.289, 10.45], [3.799, 3.692, 13.675], [3.79, 0.089, 5.624], [2.365, 3.116, 14.023], [8.681, 3.822, 6.292], [6.807, 9.943, 8.61], [9.993, 9.913, 9.721], [5.019, 2.234, 11.424], [4.597, 8.189, 6.071], [6.177, 4.528, 8.009], [0.676, 4.201, 8.636], [3.864, 2.026, 10.219], [8.748, 3.639, 7.911], [8.982, 10.395, 5.404], [10.243, 4.467, 12.606], [6.787, 6.114, 10.198], [1.889, 9.407, 6.972], [8.011, 6.479, 7.895], [9.809, 2.135, 9.822], [7.703, 0.767, 9.126], [2.168, 4.335, 9.278], [4.516, 2.015, 8.676], [10.706, 9.909, 14.67], [9.978, 0.842, 7.62], [9.97, 1.032, 6.004], [5.452, 10.163, 7.72], [8.366, 7.775, 5.581], [2.64, 3.09, 10.23], [2.732, 6.909, 7.277], [7.112, 0.519, 17.563], [0.962, 0.732, 5.396], [1.681, 8.197, 17.782], [3.396, 0.625, 10.992], [3.434, 0.882, 15.4], [9.45, 2.54, 5.645], [2.49, 1.681, 7.134], [5.609, 10.289, 12.245], [7.912, 9.303, 5.922], [4.43, 0.874, 12.293], [6.434, 9.079, 9.848], [9.066, 6.73, 6.636], [7.539, 7.019, 11.317], [4.341, 6.862, 6.932], [4.889, 5.607, 6.027], [10.12, 8.832, 10.918], [9.337, 5.275, 5.954], [9.755, 3.631, 9.159], [0.751, 7.636, 11.456], [0.046, 7.358, 6.966], [2.231, 5.701, 10.111], [9.141, 4.616, 10.268], [7.828, 9.237, 7.556], [10.318, 9.606, 20.96], [2.561, 5.814, 17.64], [4.7, 0.967, 16.45], [0.93, 0.856, 20.681], [7.649, 7.856, 22.051], [6.498, 2.606, 22.49], [5.058, 2.604, 20.971], [3.69, 9.598, 22.433], [9.717, 9.59, 18.75], [1.246, 6.107, 22.496], [2.46, 2.75, 18.145], [6.498, 6.11, 22.49], [6.451, 2.804, 15.151], [10.157, 2.587, 18.907], [7.65, 4.357, 22.056], [3.688, 6.101, 22.444], [4.595, 9.479, 18.725], [0.931, 4.354, 20.684], [10.315, 2.606, 20.963], [3.494, 7.712, 18.367], [3.652, 0.855, 20.485], [6.178, 4.354, 20.674], [3.689, 2.597, 22.449], [4.649, 7.759, 16.727], [10.316, 6.106, 20.959], [5.059, 2.666, 18.829], [1.246, 2.604, 22.5], [10.618, 4.415, 16.966], [8.292, 0.632, 13.4], [6.413, 5.88, 15.144], [8.108, 5.846, 12.337], [6.139, 2.418, 17.055], [0.842, 6.344, 16.661], [7.862, 3.231, 12.2], [10.627, 8.215, 13.723], [6.179, 7.852, 20.665], [5.061, 6.102, 20.97], [3.656, 7.842, 20.485], [8.937, 2.61, 22.428], [8.833, 7.729, 18.347], [7.052, 8.151, 17.558], [4.87, 6.125, 18.846], [2.398, 7.852, 22.07], [2.396, 4.351, 22.076], [8.906, 4.356, 20.471], [9.668, 2.921, 14.635], [6.044, 6.262, 17.038], [8.906, 0.86, 20.471], [7.646, 0.857, 22.054], [10.209, 6.209, 18.797], [5.742, 9.582, 16.983], [8.937, 9.607, 22.421], [3.644, 4.205, 18.373], [5.054, 4.332, 16.829], [8.981, 1.006, 18.318], [3.653, 4.344, 20.492], [1.247, 9.604, 22.497], [5.063, 9.603, 20.962], [10.458, 0.868, 16.96], [2.398, 0.852, 22.072], [1.381, 7.542, 15.115], [0.934, 7.857, 20.676], [9.207, 4.358, 18.34], [6.498, 9.606, 22.484], [8.938, 6.11, 22.423], [9.862, 7.885, 16.67], [8.908, 7.854, 20.469], [7.958, 2.881, 17.738], [7.814, 5.792, 17.911], [6.176, 0.856, 20.669], [0.761, 9.548, 16.552], [7.192, 9.538, 13.44], [8.034, 6.372, 14.302], [9.801, 5.74, 14.831], [6.223, 9.523, 15.064], [5.084, 8.68, 11.096], [6.527, 7.853, 12.236], [7.901, 2.41, 13.999], [3.582, 1.238, 18.634], [8.664, 8.148, 13.879], [0.983, 2.606, 16.936], [3.893, 0.803, 13.818], [2.52, 2.234, 15.489], [10.34, 9.72, 12.234], [6.968, 2.055, 11.07], [10.386, 1.0, 13.438], [5.257, 4.297, 14.729]]}, "run_times": ["melt and quench of 2 cells with the learned potential PET-MAD, 64 runs (159 atoms): 2,486 to 4,878 s each on 4 vCPUs (AMD EPYC, Intel Xeon).", "r²SCAN relaxation, 127 runs (159 atoms): 87 to 1,360 s each on 16 vCPUs (AMD EPYC, Intel Xeon).", "HSE06 single point, 4 runs (159 atoms): 569 to 758 s each on 16 vCPUs (Intel Xeon)."]}